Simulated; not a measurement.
{"formula": "Sc5SbTe4", "space_group": "Immm", "property": "plasma frequency and Fermi velocity", "method": {"name": "r²SCAN+rVV10", "program": "The DFT code and BoltzTraP2 26.3.1", "known_error": "In our tests on 28 metals, its plasma frequencies missed the measured ones by 13% in the median and were mostly too high, most of all in the magnets Fe and FeSn, at 1.7 and 2.6 times the measured."}, "notes": ["BoltzTraP2 interpolated the bands from 2645 irreducible k-points. The sums over the Fermi surface are at 300 K, without spin–orbit coupling. The plasma frequency is Drude's, unscreened. All electrons are taken to have one mean free path λ, which isn't calculated. Correlations that make electrons heavier are left out."], "values": {"plasma_frequency_eV": 4.48, "rms_fermi_velocity_1e5_m_per_s": 5.47, "resistivity_times_mean_free_path_1e-16_ohm_m2": 14.0, "lowest_plasma_frequency_eV": 4.21, "highest_plasma_frequency_eV": 4.78, "resistivity_times_mean_free_path_along_best_axis_1e-16_ohm_m2": 12.4, "resistivity_times_mean_free_path_along_worst_axis_1e-16_ohm_m2": 15.8}, "structure": {"cell": {"a": 4.138, "b": 5.853, "c": 20.777}, "sites": [["Sc", "2a", 0, 0, 0], ["Sc", "4i", 0, 0, 0.2014], ["Sc", "4i", 0, 0, 0.4038], ["Sb", "2d", 0.5, 0, 0.5], ["Te", "4j", 0.5, 0, 0.1009], ["Te", "4j", 0.5, 0, 0.3013]], "relaxed_in": "r²SCAN+rVV10", "starting_structure": "a calculated one from the Alexandria database"}, "ground_state": {"method": "r²SCAN+rVV10", "program": "dft", "energy_above_hull_meV_per_atom": 57, "magnetic_order": "none"}, "notes_on_the_results": {"notes": ["The plasma frequency is 4.78 eV along b, 4.43 along c and 4.21 along a, with a root mean square of 4.48. On their own k-mesh, these sums have 0.65 states per eV and atom at the Fermi level.", "The resistivity times λ is 12.4 × 10⁻¹⁶ Ω m² along b, 14.3 along c and 15.8 along a, with a harmonic mean of 14.0."]}, "run_times": {"this_property": ["r²SCAN+rVV10 single point with band energies, 10 runs (10 atoms, 240 k-points): from 11 s (bands at 65 k-points) to 44 s (bands at 1,322 k-points) on 16 vCPUs (AMD EPYC), summing to 4.1 min.", "BoltzTraP2, band interpolation and Boltzmann transport, 5 runs (10 atoms, 9 bands): from 5 s (65 irreducible k-points) to 46 s (2,645 irreducible k-points) on 4 vCPUs (AMD EPYC), summing to 70 s.", "Together these used 70 vCPU-minutes."]}}